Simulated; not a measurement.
{"formula": "CaPtAl2Si", "space_group": "I4mm", "property": "electric field gradients and quadrupole couplings", "method": {"name": "r²SCAN", "program": "dft", "known_error": "These runs use's own PAW data, which differ from the ground state's."}, "notes": ["The gradients are for atoms at rest. Vzz is the tensor's principal value of largest size. A coupling is the size of eQVzz/h, for the isotope's tabulated quadrupole moment Q (Stone, IAEA, INDC(NDS)-0833, 2021).", "Spin–orbit coupling is left out, which can move the gradients at and beside Pt. In our tests it moved some heavy elements' by next to nothing, and Bi's in Bi₂Se₃ by over half.", "We haven't compared a gradient at Pt with measurement, so the known error doesn't cover it."], "caution": "Some of these results are doubtful; see the notes after them.", "structure": {"cell": {"a": 4.094, "c": 11.035}, "sites": [["Ca", "2a", 0, 0, 0], ["Pt", "2a", 0, 0, 0.3754], ["Al", "4b", 0, 0.5, 0.247], ["Si", "2a", 0, 0, 0.5967]], "relaxed_in": "r²SCAN", "starting_structure": "a guess, made by putting other elements into another crystal's structure, and relaxing or resizing it with learned potentials"}, "values": {"sites": {"Ca": {"Vzz_1e21_V_per_m2": 2.07, "asymmetry": 0.0, "isotope": "43Ca", "quadrupole_coupling_size_MHz": 2.04, "highest_NQR_line_MHz": 0.438}, "Pt": {"Vzz_1e21_V_per_m2": -22.6, "asymmetry": 0.0, "Vzz_axis": "along c (towards a neighbouring Si)"}, "Al": {"Vzz_1e21_V_per_m2": 2.1, "asymmetry": 0.02, "isotope": "27Al", "quadrupole_coupling_size_MHz": 7.45, "highest_NQR_line_MHz": 2.23}, "Si": {"Vzz_1e21_V_per_m2": -1.39, "asymmetry": 0.0}}}, "ground_state": {"method": "r²SCAN", "program": "dft", "energy_above_hull_meV_per_atom": 0, "magnetic_order": "none"}, "notes_on_the_results": {"notes": ["By Löwdin's projections in the DFT code, Pt's d orbitals hold 9.07 electrons, and dxy + dx²−y² − (dxz + dyz)/2 − dz² is +0.07, with z along the axis of Vzz. These counts move charge from anions to cations, so they compare only between sites with like neighbours, and to about 0.03 electron. A positive imbalance makes Vzz more positive, but uneven p orbitals, which aren't counted, often outweigh it.", "The gradient at Pt is what is left of large parts that cancel.", "At Ca, Al and Si, a coarser mesh of k-points may change the gradient by up to a quarter, or by 0.04 × 10²¹ V/m² where it is small."]}, "run_times": {"this_property": ["r²SCAN single point with electric field gradients (5 atoms, 4,608 k-points): 45 s on 4 vCPUs (Intel Xeon).", "r²SCAN single point with electric field gradients on a coarser k-mesh as a check (5 atoms, 2,048 k-points): 32 s on 4 vCPUs (Intel Xeon).", "r²SCAN single point (5 atoms, 972 k-points): 12 s on 4 vCPUs (AMD EPYC).", "Together these used 5.9 vCPU-minutes."]}}